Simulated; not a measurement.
{"formula": "ZnScVO4", "space_group": "C2/m", "property": "electric field gradients and quadrupole couplings", "method": {"name": "r²SCAN+U (U = 1 eV on V)", "program": "dft", "known_error": "In our tests on 74 crystals, none a known magnet or with a U, 83 quadrupole couplings lay typically 10% from the measured ones, but small ones can be far off, and in four salts with nearly degenerate d orbitals Fe's Mössbauer splittings were mostly 1.6 to 3 times too large."}, "notes": ["The gradients are for atoms at rest. Vzz is the tensor's principal value of largest size. A coupling is the size of eQVzz/h, for the isotope's tabulated quadrupole moment Q (Stone, IAEA, INDC(NDS)-0833, 2021). A site's number counts its element's sites in the structure's order.", "The gradients are those of the magnetic state, whose order, uneven filling of the orbitals or slight distortion can give a site a gradient or an asymmetry that the structure's symmetry forbids. Where it makes a site's atoms differ, the largest is given. An NQR line leaves out the hyperfine field of that order, which would split it.", "The remaining notes are on the crystal's structure and ground state.", "In our tests on oxides, the gap in r²SCAN with a U missed measured ones by 0.5 eV on average, and was about as often too wide as too narrow.", "r²SCAN+U can choose the wrong magnetic order, or give one to a crystal that really has none.", "With a U, an order of the d orbitals can distort a crystal far more than it really does."], "caution": "Some of these results are doubtful; see the notes after them.", "structure": {"cell": {"a": 10.495, "b": 5.975, "c": 6.16, "beta": 125.52}, "sites": [["Zn", "4i", 0.3753, 0, 0.6229], ["Sc", "2a", 0, 0, 0], ["Sc", "2c", 0, 0, 0.5], ["V", "4e", 0.25, 0.25, 0], ["O", "4i", 0.2441, 0, 0.2268], ["O", "4i", 0.2455, 0, 0.7694], ["O", "8j", 0.0157, 0.2362, 0.7647]], "relaxed_in": "r²SCAN+U (U = 1 eV on V)", "starting_structure": "a calculated one from the Alexandria database"}, "values": {"sites": {"Zn": {"Vzz_1e21_V_per_m2": -1.12, "asymmetry": 0.07, "isotope": "67Zn", "quadrupole_coupling_size_MHz": 3.29, "highest_NQR_line_MHz": 0.986}, "Sc1": {"Vzz_1e21_V_per_m2": -1.67, "asymmetry": 0.41, "isotope": "45Sc", "quadrupole_coupling_size_MHz": 8.89, "highest_NQR_line_MHz": 1.87}, "Sc2": {"Vzz_1e21_V_per_m2": -2.0, "asymmetry": 0.53, "isotope": "45Sc", "quadrupole_coupling_size_MHz": 10.6, "highest_NQR_line_MHz": 2.21}, "V": {"Vzz_1e21_V_per_m2": -7.4, "asymmetry": 0.65, "Vzz_axis": "at 77° to its shortest bond (to O)", "isotope": "51V", "quadrupole_coupling_size_MHz": 9.31, "highest_NQR_line_MHz": 1.9}, "O1": {"Vzz_1e21_V_per_m2": 4.69, "asymmetry": 0.81, "isotope": "17O", "quadrupole_coupling_size_MHz": 2.9, "highest_NQR_line_MHz": 0.793}, "O2": {"Vzz_1e21_V_per_m2": 3.32, "asymmetry": 0.52, "isotope": "17O", "quadrupole_coupling_size_MHz": 2.05, "highest_NQR_line_MHz": 0.588}, "O3": {"Vzz_1e21_V_per_m2": 3.8, "asymmetry": 0.28, "isotope": "17O", "quadrupole_coupling_size_MHz": 2.35, "highest_NQR_line_MHz": 0.694}}}, "ground_state": {"method": "r²SCAN+U", "program": "dft", "energy_above_hull_meV_per_atom": 30, "magnetic_order": "antiferromagnetic"}, "notes_on_the_results": {"notes": ["By Löwdin's projections, V's d orbitals hold 3.28 electrons, and dxy + dx²−y² − (dxz + dyz)/2 − dz² is −0.57, with z along the axis of Vzz. These counts move charge from anions to cations, so they compare only between sites with like neighbours, and to about 0.03 electron. A positive imbalance makes Vzz more positive, but uneven p orbitals, which aren't counted, often outweigh it.", "Where the asymmetry is near 1, Vzz's sign and axis say little.", "The remaining notes are on the crystal's structure and ground state.", "The crystal's structure is within 0.1 Å of space group Imma.", "The crystal's relaxation began in space group Imma with 14 atoms in the primitive cell, and didn't keep that symmetry.", "The electrons with a U may settle in several states, and this is the lowest that a search found in this cell."]}, "run_times": {"this_property": ["r²SCAN+U single point with electric field gradients (28 atoms, 144 k-points, spin-polarised): 55 s on 16 vCPUs (AMD EPYC).", "r²SCAN+U single point (28 atoms, 144 k-points, spin-polarised): 1.7 min on 16 vCPUs (AMD EPYC).", "Together these used 42 vCPU-minutes."]}}